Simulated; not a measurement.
{"formula": "CaMgBiI", "space_group": "R-3m", "property": "spin–orbit splittings at the band edges", "method": {"name": "r²SCAN with spin–orbit coupling", "program": "dft", "known_error": "In our tests on 11 semiconductors with no atom heavier than tellurium, r²SCAN's split-off energies were typically 5% under the measured ones (in Carrier and Wei, arXiv:cond-mat/0403409), while its gaps are usually too narrow, and its spin splittings have had only one test against measurement (Sakano et al., arXiv:1205.3005)."}, "notes": ["The bands, and so the gap, were made self-consistent with spin–orbit coupling, with no atom moved.", "The crystal has an inversion, which with time reversal keeps every level twofold, so no band's spins are split.", "Coordinates of k are in the reciprocal axes of the conventional cell.", "The remaining notes are on the crystal's structure and ground state.", "Without spin–orbit coupling, the gap in r²SCAN+rVV10 of a compound of Pb, Bi or Po can be far wider than the real one, as it is in PbTe and Bi₂Te₃.", "With spin–orbit coupling a gap in r²SCAN+rVV10 is usually too narrow, so it needn't be nearer the real one than the gap without."], "values": {"r²SCAN_gap_without_the_coupling_eV": 1.72, "r²SCAN_gap_with_the_coupling_eV": 1.16, "valence_top_at": "Γ", "conduction_bottom_at": "zone-boundary point k = (0, 0.5, 1)", "valence_spin_splitting_meV": 0, "valence_spin_splitting_coefficient_α_eV_Å": 0, "conduction_spin_splitting_meV": 0, "conduction_spin_splitting_coefficient_α_eV_Å": 0}, "structure": {"cell": {"a": 4.671, "c": 43.374}, "sites": [["Ca", "6c", 0, 0, 0.0895], ["Mg", "6c", 0, 0, 0.3109], ["Bi", "6c", 0, 0, 0.3793], ["I", "6c", 0, 0, 0.2056]], "relaxed_in": "r²SCAN+rVV10", "starting_structure": "a calculated one from the Alexandria database"}, "ground_state": {"method": "r²SCAN+rVV10", "program": "dft", "energy_above_hull_meV_per_atom": 13, "magnetic_order": "none"}, "notes_on_the_results": {"notes": ["Without the coupling, neither edge is a threefold level that lies clear of the other bands, so no split-off energy is given."]}, "run_times": {"this_property": ["r²SCAN single point, 2 runs (8 atoms): 4 s (49 k-points) and 7 s (128 k-points) on 4 vCPUs (AMD EPYC).", "r²SCAN single point with band energies, 3 runs (8 atoms, 49 k-points): from 5 s (bands at 14 k-points) to 8 s (bands at 35 k-points) on 4 vCPUs (AMD EPYC), summing to 18 s.", "r²SCAN+SOC single point with band energies (8 atoms, 49 k-points, with a search for the band edges over many further k-points): 22 s on 16 vCPUs (Intel Xeon).", "Together these used 7.8 vCPU-minutes."]}}